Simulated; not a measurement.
{"step": "Rh(CH2CHCHCH2)(Cp)* + O* → Rh(CH2CHCHCH2)* + cyclo[CH(O)CHCHCHCH]*", "abbreviations": {"Cp": "cyclopentadienyl, C5H5"}, "face": "Rh(100)", "about": "Part of a network of reactions for the thermal atomic layer deposition of Rh on itself. The slab was cut from the crystal at rev-vdW-DF2's lattice (a = 3.811 Å), and is 7.6 Å thick, with its lowest 60% of atoms held. In rev-vdW-DF2 its surface energy is 14% above that of the lowest face that was tried, (111). In rev-vdW-DF2's tests of this slab with Cl, CO and an adatom, a finer k-mesh than the energies' moved an energy of adsorption by up to 0.01 eV (0.6%), a wider cell (where the site was the same) by 0.007 eV (0.4%), and more held layers by 0.02 eV (1.1%), where the percentages are of those energies' mean size.", "method": "Plane-wave PAW DFT in our DFT code. rev-vdW-DF2 made the structures and vibrations, from starts that learned potentials proposed, and r²SCAN+rVV10, optB88-vdW and RPBE are single points on those structures. optB88-vdW is close kin to rev-vdW-DF2, so their agreement shows little, and RPBE has no dispersion, so it binds large fragments too weakly. A star marks what is adsorbed. Each fragment is alone in its cell on a clean face, where a film that grows is crowded and rough. Energies are electronic, with no zero-point energy unless they say so. The slab is Rh125, with its lowest 75 atoms held, in a cell of 1.82 nm² by 25 Å, with a dipole correction. Its k-mesh is 2×2 shifted for structures and 3×3 shifted for energies, which are extrapolated from a Gaussian smearing of 0.2 eV. Each energy had a search for lower electronic states. rev-vdW-DF2's also tested for a magnet, and the other methods have spin only where it found one. Wavenumbers are with the slab held still, so by the reduced mass the stretch of a bond to one of its atoms is too low, by up to about half where that atom is much the lighter. Reactants and products are each at their lowest found, and apart, from runs that aren't among those timed here. For a metal complex that any cycle doses, a whole silane, H2, O2, O3 and N2O, that is only among the forms in which it lands from the gas. Atoms count as bonded within 1.22 times the sum of their covalent radii plus 0.1 Å, and hollows of different stacking aren't told apart.", "search": "The learned potential PET-MAD began 64 scans, and refined the lowest. Another learned potential climbed from 32 copies of the lowest tops. DFT tried 3 of the lowest paths, and a lower one may exist. Moves between sites and conformers are taken to be faster than the step. One calculator jumped between all these structures, which is the likely cause of any warning on its trajectory's energy.", "known_errors": ["Against 15 barriers of small molecules on Ru, Rh, Ir and NiAl, derived from measurements (three are those of functionals that match molecular beams, one of them RPBE), the mean absolute error was 0.41 eV (46% of the mean size) in rev-vdW-DF2, 0.50 (55%) in r²SCAN+rVV10, 0.35 (39%) in optB88-vdW and 0.16 (18%) in RPBE. On average rev-vdW-DF2 put the 7 from the gas 0.56 eV (77%) too low, the 5 splittings on the surface 0.29 eV (31%) too low and the 3 recombinations 0.28 eV (22%) too high. In rev-vdW-DF2, 29 differences between them of over 0.2 eV (0.87 on average) were 58% off, and 86% had the right sign. So rev-vdW-DF2 missed our pass mark (0.2 eV and 25%, with differences under 50% off and 85% right in sign). RPBE met it. Trends between faces are barely tested. No measured case had a halogen, a precursor or a large ligand, or was on Mo or a silicide.", "In all 26 whole reactions that were checked against tabulated enthalpies (of metal halides, carbonyls and RuO₄), all four methods put the way from the gaseous precursor to the film too far uphill, by a mean 1.6 to 1.9 eV a molecule (47% to 57% of the mean size). Their spread doesn't show this error, and how it's shared among the steps is unknown.", "A random 162 steps were searched again on PET-MAD alone, about three times as hard and from another seed. In rev-vdW-DF2 its top was over 0.1 eV lower (about 14% of a typical barrier) in 24, and that much higher in 11. Only 10 of the lower ones were converged saddles that lead to the products, and those were at most 0.5 eV lower.", "As a test of the program alone, VASP made r²SCAN+rVV10 single points on the same structures for 1099 steps of smaller fragments without spin. Its barriers differed from our DFT code's by a mean 0.004 eV (0.6% of their mean size), and by at most 0.03."], "outcome": "On the lowest proposed path DFT couldn't converge this step's saddle, so the barrier is only an estimate, which may be too high or too low. The top is no stationary point: DFT relaxed it with its reacting coordinates held where PET-MAD's path was highest, and with springs on any other bond within the adsorbate that was about to part. ", "reaction_energy_eV": {"rev-vdW-DF2": 0.03, "r²SCAN+rVV10": 0.13, "optB88-vdW": -0.1, "RPBE": -0.31, "range": "0.44 eV, 309% of their mean size (0.23 eV without RPBE)", "signs": "differ"}, "in_rev-vdW-DF2": {"apart": {"Rh(CH2CHCHCH2)(Cp)*": "Rh to 4 Rh; C to 1 Rh (×5); C to 2 Rh (×2); H to 1 Rh", "O*": "O to 4 Rh", "Rh(CH2CHCHCH2)*": "Rh to 4 Rh; C to 1 Rh (×2)", "cyclo[CH(O)CHCHCHCH]*": "O to 2 Rh; C to 1 Rh (×4)"}, "at_the_top": {"bonds_to_the_slab_Å": {"Rh1–Rh(s)": [2.57, 2.6, 2.63, 2.68], "C12–Rh(s)": [2.18], "C14–Rh(s)": [2.31], "C16–Rh(s)": [2.14], "C18–Rh(s)": [2.15], "C20–Rh(s)": [2.07], "O22–Rh(s)": [1.93, 1.94]}, "own_bonds_Å": {"Rh1–C2": 2.2, "Rh1–C5": 2.16, "C2–C5": 1.41, "Rh1–C7": 2.14, "C5–C7": 1.44, "Rh1–C9": 2.19, "C7–C9": 1.42, "C12–C14": 1.43, "C14–C16": 1.46, "C16–C18": 1.48, "C12–C20": 1.49}, "bader_charge_e": -0.58, "bader_charges_e": {"Rh1": 0.22, "C2": -0.09, "C5": -0.07, "C7": -0.07, "C9": -0.1, "C12": -0.07, "C14": -0.1, "C16": -0.09, "C18": -0.12, "C20": 0.03, "O22": -0.72}, "work_function_eV": {"clean": 5.37, "with_it": 4.56}, "d_band_centre_of_the_bonded_atoms_when_clean_eV": -1.69, "largest_move_of_a_slab_atom_Å": 0.14}}, "notes": ["Whatever has over nine atoms other than H is in a wider cell than the rest. Each energy is taken against its own cell's clean slab."], "notes_on_the_results": {"doubts": ["Rh(CH2CHCHCH2)(Cp)* has a ring that lies on the slab, and holds its Rh by only one carbon, so it's well on the way to splitting."]}, "run_times": ["a search for a fragment's poses with the learned potential PET-MAD (146 atoms): 1,762 s on 16 vCPUs (AMD EPYC).", "a search for a step's saddles with the learned potential PET-MAD (147 atoms): 7,178 s on 16 vCPUs (AMD EPYC).", "rev-vdW-DF2 search for a saddle and its ends in our DFT code, with the learned potential PET-MAD choosing the steps (147 atoms): 17,177 s on 16 vCPUs (Intel Xeon).", "rev-vdW-DF2 relaxation of a slab in our DFT code (125 atoms): 209 s on 16 vCPUs (Intel Xeon).", "a run of our DFT code that needed more memory, 2 runs (125 to 147 atoms): 879 to 912 s each on 16 vCPUs (Intel Xeon).", "rev-vdW-DF2 single point on a slab in our DFT code, with a search for lower electronic states, 2 runs (125 to 147 atoms): 671 to 1,073 s each on 32 vCPUs (Intel Xeon).", "r²SCAN+rVV10 single point on a slab in our DFT code, with a search for lower electronic states, 2 runs (125 to 147 atoms): 561 to 761 s each on 16 vCPUs (Intel Xeon).", "optB88-vdW single point on a slab in our DFT code, with a search for lower electronic states, 2 runs (125 to 147 atoms): 151 to 212 s each on 16 vCPUs (AMD EPYC, Intel Xeon).", "RPBE single point on a slab in our DFT code, with a search for lower electronic states, 2 runs (125 to 147 atoms): 285 to 295 s each on 16 vCPUs (Intel Xeon).", "rev-vdW-DF2 single point on a slab in our DFT code, with a search for lower electronic states (125 atoms): 210 s on 16 vCPUs (Intel Xeon).", "searches for saddles and their ends with a learned potential, and not DFT (147 atoms): 34 s on one shared H100.", "rev-vdW-DF2 force constants of an adsorbate by finite differences in our DFT code, 4 runs (147 atoms): 1,288 to 3,695 s each on 16 vCPUs (AMD EPYC, Intel Xeon)."]}